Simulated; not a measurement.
{"formula": "SrBi2O4", "space_group": "C2/m", "property": "point defect", "of": {"defect": "Ni on Bi's site", "site": ["Bi", "4i", 0.4248, 0, 0.7258]}, "method": {"name": "HSE06 supercell at one k-point, with the atoms relaxed from where r²SCAN+rVV10 left them after a search in PBEsol, and corrected for its size, with r²SCAN+rVV10's changes of energy in a larger supercell of 140 atoms", "program": "VASP 6.6.1, with our DFT code for the band gap and the permittivities, and pydefect 0.10.1 for the correction", "known_error": "Twelve levels of V to Ni in five semiconductors, none an oxide or halide, lay 0.2 eV too near the valence band on average and up to 0.75; those tests had no larger supercell and no relaxation in the hybrid."}, "notes": ["VASP then relaxed the perfect cell and six of the defect's structures in HSE06, on the same lattice but without dispersion forces. The perfect cell's atoms moved by up to 0.07 Å, which gained 0.13 eV, and the defect's structures were given the same moves beforehand. The valence-band top is the perfect cell's highest level, moved by r²SCAN's step from its k-point to the true top. The gap of 3.78 eV is HSE06's by our DFT code on r²SCAN's structure, plus the 0.05 eV by which relaxing widened it at the cell's k-point. These values leave out spin–orbit coupling, which narrows the ground state's gap by 0.17 eV.", "In such a compound of Bi, HSE06's gap may be too wide as well as too narrow, and the levels' depths err with it.", "The remaining notes are on the crystal's structure and ground state.", "Without spin–orbit coupling, a wide gap in r²SCAN+rVV10 of an oxide of Bi is typically within about 10% of the measured edge of absorption.", "With spin–orbit coupling a gap in r²SCAN+rVV10 is usually too narrow, so it needn't be nearer the real one than the gap without."], "caution": "Some of these results are doubtful; see the notes after them.", "structure": {"cell": {"a": 19.22, "b": 4.328, "c": 5.991, "beta": 93.55}, "sites": [["Sr", "4i", 0.2349, 0, 0.2605], ["Bi", "4i", 0.101, 0, 0.8121], ["Bi", "4i", 0.4248, 0, 0.7258], ["O", "4i", 0.0914, 0, 0.1713], ["O", "4i", 0.2056, 0, 0.8501], ["O", "4i", 0.3267, 0, 0.5764], ["O", "4i", 0.4057, 0, 0.0739]], "relaxed_in": "r²SCAN+rVV10", "starting_structure": "a calculated one from the Materials Project"}, "values": {"host_band_gap_eV": 3.78, "stable_charges": null, "transition_levels": [{"charges": "+3/+1", "above_valence_band_eV": null, "below_conduction_band_eV": null}, {"charges": "+1/0", "above_valence_band_eV": 0.58, "below_conduction_band_eV": 3.2}, {"charges": "0/-1", "above_valence_band_eV": 1.6, "below_conduction_band_eV": 2.18}, {"charges": "-1/-2", "above_valence_band_eV": 3.74, "below_conduction_band_eV": 0.04}], "capture_of_a_carrier": {"charge_before": 0, "captures": "electron", "zero_phonon_line_eV": 2.18, "relaxation_energy_eV": 1.31, "mean_phonon_energy_meV": 64, "huang_rhys_factor": 20.5, "classical_barrier_to_nonradiative_capture_eV": 0.15, "emission_peak_if_radiative_eV": 0.87, "emission_width_at_300_K_eV": 0.74}}, "ground_state": {"method": "r²SCAN+rVV10", "program": "our DFT code", "energy_above_hull_meV_per_atom": 0, "magnetic_order": "none"}, "notes_on_the_results": {"notes": ["Charges from +3 to −3 were calculated, in a supercell of 56 atoms whose images lie 10.5 Å apart. There, at one mean-value k-point, away from Γ, VASP relaxed 71 defect structures with PBEsol, and then, with r²SCAN+rVV10, the best at each charge that the defect held. A relaxation stops, often at its first step in the second functional, once it is predicted to gain under 4 meV more in the first or 8 meV in the second, and that gain is counted. One that runs out of steps may have up to 50 meV left. The size correction (after Kumagai and Oba) uses a static permittivity of 9 to 26 by axis. Each of two sites of Bi had its own search through the charges. The numbers here are for the site Bi2, on which the defect costs least in r²SCAN+rVV10, to within 0.05 eV, at a charge of 0.", "With r²SCAN+rVV10, VASP also relaxed the states that are stable or nearly so in a larger supercell, of 140 atoms whose images lie 14.5 Å apart, and corrected them likewise. That changed their energies by −0.02 eV at +1, −0.01 eV at 0, −0.05 eV at −1 and −0.45 eV at −2. HSE06 wasn't run in that cell, and its energies at those charges are given the same changes. A still larger cell might move a level by up to as much again, either way.", "As the Fermi level rises through the gap, the defect's charge seems to go from +3 to +1, then 0, then −1, then −2. (+3/+1) isn't settled: at a charge of +2, a further electron may well be held like the one before it, but this method can't show by how much. Whatever that state's energy, the charges +3 and +1 cross 0.19 eV above the valence-band top and 3.59 eV below the conduction-band bottom. The charge of +1 may not be stable at all, since the state at a charge of +2 may lie lower. (+1/0) lies 0.58 eV above the valence-band top and 3.20 eV below the conduction-band bottom. (0/−1) lies 1.60 eV above the valence-band top and 2.18 eV below the conduction-band bottom. (−1/−2) lies 3.74 eV above the valence-band top and 0.04 eV below the conduction-band bottom.", "Counting from the valence-band top, the study from r²SCAN+rVV10's energies, in HSE06's gap of 3.73 eV on r²SCAN's structure, has (+1/0) at 0.77 eV; (0/−1) at 2.05 eV; (−1/−2) at 3.45 eV.", "At a charge of −1, with two unpaired electrons and 85% of the atoms' spin on one Ni, it has 4 O at 1.82 to 2.12 Å, where Bi had 4 O at 2.02 to 2.27 Å, and lies 0.7 Å off the site. At a charge of −2, with one unpaired electron and 91% of the atoms' spin on one Ni, it has 4 O at 1.92 to 2.19 Å, where Bi had 4 O at 2.02 to 2.27 Å, and lies 0.6 Å off the site. At a charge of 0, with one unpaired electron and 73% of the atoms' spin on one Ni, it has 4 O at 1.74 to 1.92 Å, where Bi had 4 O at 2.02 to 2.27 Å, and lies 0.8 Å off the site. At a charge of +1, with two unpaired electrons and 92% of the atoms' spin on one Ni and one O, it has 4 O at 1.74 to 1.88 Å, where Bi had 4 O at 2.02 to 2.27 Å, and lies 0.7 Å off the site. At a charge of +3, with four unpaired electrons and 63% of the atoms' spin on one Ni and two O, it has 4 O at 1.73 to 1.88 Å, where Bi had 4 O at 2.02 to 2.27 Å, and lies 0.8 Å off the site.", "The defect's own relaxation in HSE06 gained 0.47 eV at +3, 0.16 eV at +1, 0.03 eV at 0, 0.03 eV at −1 and 0.10 eV at −2.", "At a charge of 0 the defect can capture an electron from the conduction-band bottom, which frees 2.18 eV. The atoms then move, by 3.5 amu^½ Å in mass-weighted distance, and give 1.31 eV to phonons, so the emission peaks at 0.87 eV. Of that relaxation, 0.31 eV is the correction for the cell's size, mostly for the ions' polarisation beyond it. The motion and its forces are only those within the cell. By the forces that set off that motion, the phonons' mean energy is 64 meV, and so the Huang–Rhys factor is 21. That makes the band 0.68 eV wide at half its height in the cold, and 0.74 eV at 300 K. The two states' parabolas cross 0.15 eV up, which is the classical barrier to capture without light. Any error in HSE06's gap passes into these energies. Stiff modes rule the phonons' mean energy, so the Huang–Rhys factor is a lower bound. This isn't the light of a transition within Ni's own d or f shells, which wasn't calculated. In our one test, HSE06 put the emission of C in GaN 0.6 eV too low.", "At a charge of +3 at least one starting structure didn't settle, or rearranged the whole cell, and is left out. Where Ni has a partly filled d or f shell, its levels are less sure, since its starting structures and spins come from semilocal functionals, and a hybrid too can misplace such a shell. That near the conduction-band bottom, and at so high a charge, (−1/−2) may not lie in the gap at all, given the error of the correction for the cell's size.", "The levels on the other site are only for information, and are from r²SCAN+rVV10's energies in the first supercell, counted from HSE06's valence-band top. On Bi1 it costs 0.48 eV more in mid-gap, and has (+1/0) at 0.84 eV; (0/−1) at 2.20 eV; (−1/−3) at 3.62 eV.", "No charge more positive than +3 was calculated, though it may reach one, so a level may be missing. Only the nearest neighbours are listed, so longer bonds may be left out. An element's sites are numbered in the order in which the structure lists them."]}, "run_times": {"this_property": ["Our DFT code, r²SCAN single point, 2 runs (14 atoms): 7 s (36 k-points) and 18 s (160 k-points) on 4 vCPUs (AMD EPYC).", "Our DFT code, r²SCAN single point with band energies (14 atoms, 36 k-points, bands at 94 k-points): 7 s on 16 vCPUs (AMD EPYC).", "Our DFT code, r²SCAN single point with band energies, 3 runs (14 atoms): from 8 s (100 k-points, bands at 4 k-points) to 13 s (36 k-points, bands at 32 k-points) on 4 vCPUs (AMD EPYC), summing to 32 s.", "Our DFT code, HSE06 single point with band energies (14 atoms, 25 k-points, bands at 9 k-points): 52 s on 16 vCPUs (AMD EPYC).", "Our DFT code, r²SCAN DFPT Γ-point phonons, permittivity and Born charges with their ground state (14 atoms, 36 k-points, further k-points of its own for the field's response): 56 s on 4 vCPUs (AMD EPYC 9R45).", "pydefect, finite-size charge corrections, 87 runs: 2 to 4 s each on 4 vCPUs, summing to 3.4 min.", "Its runs, timed or not, include those on the perfect crystal, and the semilocal search for the defect's structures."]}}